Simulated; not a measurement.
{"formula": "TiIrAl3", "space_group": "Pm-3m", "property": "orbital make-up of the electronic states", "method": {"name": "r²SCAN, with Löwdin's projections of the states", "program": "our DFT code", "known_error": "In our tests on 61 crystals, our DFT code and VASP agreed within 0.05 eV on a centre and 1 point on a share nine times in ten, but another choice of orbitals often changes a share by 10 to 60% of itself, and typically moves a centre by 0.1 eV, or by 0.3 for an early metal's d and 0.7 for a metal's p."}, "notes": ["Our DFT code projects the states on free atoms' orbitals, made orthogonal by Löwdin's method, and our own script averages over energy, so counts and shares are approximate.", "A shell's centre is the mean energy of the middle 80% of its filled states, over all its element's atoms, and its marks are the means around their 10% and 90% points. Its count includes its share of the bonds, so a formally empty shell has one too.", "Energies are from the Fermi level, and states are counted down to −12 eV, or −17 for Ti 3d and Al 3p. A shell may have gaps between its marks, so its centre is a mean and needn't be a level. Weight in a distant band can pull a mark far out, and the centre too.", "Densities of states are of both spins, and are converged to about 5%, except beside narrow peaks and in dips. Those at the Fermi level are averaged over about 0.1 eV, so beside a steep edge they take in its tail.", "The rest of the states lies in shells that aren't named, such as most elements' outer s, or in no orbital, as between the atoms. Most metals' empty p shells aren't projected on, so their neighbours' counts and shares take in part of that weight.", "These states are calculated without spin–orbit coupling, which would split Ir 5d.", "The remaining notes are on the crystal's structure and ground state.", "r²SCAN can give a metal moments that are too large, or that the real one lacks, and can choose the wrong order."], "caution": "The crystal's structure or ground state is in some doubt; see the notes after the results.", "values": {"filled_shells": {"Ti 3d": {"electrons_per_atom": 3.0, "centre_eV": -1.84, "lower_mark_eV": -5.3, "upper_mark_eV": -0.2}, "Ir 5d": {"electrons_per_atom": 8.2, "centre_eV": -3.69, "lower_mark_eV": -5.7, "upper_mark_eV": -1.6}, "Al 3p": {"electrons_per_atom": 2.2, "centre_eV": -4.09, "lower_mark_eV": -8.0, "upper_mark_eV": -1.2}}, "states_at_the_fermi_level_per_eV_per_atom": 0.51, "mean_states_per_eV_per_atom_in_ranges_from_the_fermi_level": {"−1.5 to 0 eV": 0.42, "−0.3 to 0 eV": 0.57, "0 to 0.3 eV": 0.38, "0 to 1.5 eV": 0.57}, "shares_at_the_fermi_level_percent": {"Ti 3d": 57, "Al 3p": 21, "Ir 5d": 13, "the rest": 9}, "states_at_the_fermi_level_per_eV_per_atom_of_its_element": {"Ti 3d": 1.45, "Ir 5d": 0.34, "Al 3p": 0.18}}, "structure": {"cell": {"a": 6.13}, "sites": [["Ti", "3c", 0, 0.5, 0.5], ["Ir", "3d", 0.5, 0, 0], ["Al", "1b", 0.5, 0.5, 0.5], ["Al", "8g", 0.223, 0.223, 0.223]], "relaxed_in": "r²SCAN", "starting_structure": "a calculated one from the Alexandria database"}, "ground_state": {"method": "r²SCAN", "program": "our DFT code", "energy_above_hull_meV_per_atom": 82, "magnetic_order": "antiferromagnetic"}, "notes_on_the_results": {"notes": ["Within 1.5 eV of the Fermi level the density of states, per eV and atom and averaged over about 0.1 eV, is highest (0.84) at +0.75 eV. Within 1.5 eV of the Fermi level it is lowest (0.29) at −1.05 eV.", "The remaining notes are on the crystal's structure and ground state.", "In its magnetic order, a distortion strains the crystal by up to 0.6% and shifts atoms by up to 0.06 Å, which is averaged out in the structure that is given."]}, "run_times": {"this_property": ["Our DFT code, r²SCAN single point with density of states (30 atoms, 5×5×5 k-mesh, 10×10×10 k-mesh for the density of states, spin-polarised): 2.3 min on 16 vCPUs (Intel Xeon)."]}}